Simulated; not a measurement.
{"formula": "KAg2CeCl8", "space_group": "P-1", "property": "magnetic ground state among collinear orders", "method": {"name": "r²SCAN+rVV10", "program": "dft", "known_error": "On insulators without a U in our tests, it told rightly whether a magnet has a net moment or is an antiferromagnet in 124 of 135, missed measured ordered moments by 0.4 μB on average, and gave an order to 9 of 22 that really have none. Its competing phases and elements may have used any of our builds. Put on one zero, their energies agreed within 0.13 meV per atom in nine of ten, but about one magnetic run in fifty ended in another state."}, "notes": ["The moments are spins alone, and a site's is that within a sphere whose radius is about 0.4 of its atom's shortest bond.", "A label such as Cl1 counts that element's sites, in the structure's order."], "caution": "Some of these results are doubtful; see the notes after them.", "structure": {"cell": {"a": 6.345, "b": 6.256, "c": 8.763, "alpha": 97.43, "beta": 107.72, "gamma": 91.71}, "sites": [["K", "1a", 0, 0, 0], ["Ag", "2i", 0.4755, 0.3825, 0.7994], ["Ce", "1b", 0, 0, 0.5], ["Cl", "2i", 0.2117, 0.4812, 0.9595], ["Cl", "2i", 0.2323, 0.3644, 0.5123], ["Cl", "2i", 0.2343, 0.8266, 0.3234], ["Cl", "2i", 0.3025, 0.9293, 0.7693]], "relaxed_in": "r²SCAN+rVV10", "starting_structure": "a calculated one from the Alexandria database"}, "values": {"magnetic_order": "antiferromagnetic", "kind_of_order_is_decided_in_this_method": true, "net_moment_μB_per_formula_unit": 0.0, "site_moments_μB": {"Ag": [0.11, -0.11], "Cl1": [0.05, -0.05]}, "list_of_orders": [{"order": "the ground state's order (spins opposed in all of the Ag–Ag pairs at 3.66 Å, all at 5.66 Å and none at 6.24 Å)", "energy_meV_per_magnetic_atom": -6.6}, {"order": "spins opposed in all of the Ag–Ag pairs at 3.66 Å, all at 5.66 Å and all at 6.24 Å", "energy_meV_per_magnetic_atom": -6.6}, {"order": "spins opposed in all of the Ag–Ag pairs at 3.66 Å, none at 5.66 Å and all at 6.24 Å", "energy_meV_per_magnetic_atom": -6.3}, {"order": "spins opposed in all of the Ag–Ag pairs at 3.66 Å, none at 5.66 Å and none at 6.24 Å", "energy_meV_per_magnetic_atom": -6.3}, {"order": "parallel spins", "energy_meV_per_magnetic_atom": 0}]}, "ground_state": {"method": "r²SCAN+rVV10", "program": "dft", "energy_above_hull_meV_per_atom": 74}, "notes_on_the_results": {"notes": ["By their coarse meshes of k-points, the list's energies can be several meV off.", "Spins are opposed in all of the Ag–Ag pairs at 3.55 Å. The spins form alternating (102) layers, 3.0 Å apart.", "This is the lowest state found from 17 collinear starts. The list's distances and energies, per Ag, are from rougher runs with fewer k-points, on the structure relaxed from parallel spins. With the two compared states relaxed and with the full k-points, this state lies 12.6 meV per Ag below parallel spins. The list leaves out further states, from 0.0 up.", "In r²SCAN+rVV10, a gap as narrow as this crystal's is often half the real one, or less."]}}